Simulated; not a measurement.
{"formula": "Sr6CuGa", "space_group": "Amm2", "property": "magnetic moments under pressure", "method": {"name": "r²SCAN, from cells of slightly less and more volume with the shape and atoms relaxed, at 0 K", "program": "dft", "known_error": "In our tests of r²SCAN on three strongly magnetic metals, the net moment's fall with pressure was within 12% of the measured one in two of them, but three times too small in YFe₂, and in 29 crystals whose d ln m/d ln V was 1 or more, another meta-GGA found no magnetic order in half, and typically differed by a factor of two in the rest."}, "notes": ["The remaining notes are on the crystal's structure and ground state.", "r²SCAN can give a metal moments that are too large, or that the real one lacks, and can choose the wrong order."], "caution": "Some of these results are doubtful; see the notes after them.", "structure": {"cell": {"a": 4.299, "b": 11.784, "c": 14.671}, "sites": [["Sr", "2a", 0, 0, 0], ["Sr", "2b", 0.5, 0, 0.2441], ["Sr", "4d", 0, 0.1829, 0.7514], ["Sr", "4e", 0.5, 0.1774, 0.4989], ["Cu", "2a", 0, 0, 0.5936], ["Ga", "2b", 0.5, 0, 0.6663]], "relaxed_in": "r²SCAN", "starting_structure": "a calculated one from the Alexandria database"}, "values": {"log_moment_slope_with_log_volume": -0.15, "hydrostatic_bulk_modulus_GPa": 13.2}, "ground_state": {"method": "r²SCAN", "program": "dft", "energy_above_hull_meV_per_atom": 80, "magnetic_order": "ferromagnetic", "kind_of_order_is_decided_in_this_method": false}, "notes_on_the_results": {"notes": ["With 2% less and more volume (steps of 0.02 in ln V), and the shape and atoms relaxed, in the same magnetic order, the pressure changes by +0.27 and −0.26 GPa, which is a bulk modulus of 13.2 GPa. Each 1% of volume changes a by 0.35%, b by 0.21% and c by 0.44%.", "The integral of the spin density's size, which is 0.37 μB per atom, changes by +0.23% when squeezed and by −0.35% when stretched, so d ln m/d ln V is −0.15. The net moment changes by −0.002 and +0.005 μB per formula unit.", "In this method a strain lowers the structure's energy, so it is mechanically unstable, and these results are for it with its symmetry kept.", "The remaining notes are on the crystal's structure and ground state.", "The magnetic order is undecided, since no order with opposed spins was tried."]}, "run_times": {"this_property": ["r²SCAN relaxation in a fixed cell, 8 runs (8 atoms, 288 k-points, spin-polarised): from 48 s (1 step) to 4.4 min (3 steps) on 16 vCPUs, summing to 15 min."]}}